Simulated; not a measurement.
{"subject": "Diffusion of one Au adatom on bare monoclinic HfO₂(-111)", "series": ["Adatoms on bare monoclinic HfO₂(-111), in which the adatom changes", "Au adatoms on bare faces of compounds and semiconductors, in which the substrate changes"], "substrate": "The cell has Hf₃₆O₇₂ and one adatom, in 11.87 × 12.09 Å at 114°, and is 24.3 Å high. The slab was cut from the bulk crystal, with 3 trilayers, of which the lowest is held. Its back is bare. Its lattice constants are r²SCAN+rVV10's. The clean slab was relaxed in each semilocal method, also from one random shake, which found nothing lower by over 0.02 eV.", "method": {"r²SCAN+rVV10": "Plane-wave PAW in the DFT code, with a cutoff of 570 eV (the middle of a smooth one), 2 × 2 k-points centred on Γ, Gaussian smearing of 0.01 eV extrapolated to zero, and a dipole correction. Spin is collinear, with a free moment. Each site and saddle is converged to 0.03 eV/Å on DFT's own forces, and each saddle's DFT curvature along its path is negative or nearly zero, unless a doubt says otherwise. Forces had an SCF tolerance of 1e-6 eV an atom, which is looser than the default. Each energy had the default, and the program's search for lower electronic states.", "rev-vdW-DF2": "Converged in the same way in the same cell, with a cutoff of 510 eV. Its points began at r²SCAN+rVV10's, and it had no search of its own for other sites or paths.", "PBEsol": "Converged in the same way in the same cell, with a cutoff of 510 eV. Its points began at r²SCAN+rVV10's, and it had no search of its own for other sites or paths.", "HSE06+D3(BJ)": "Single points on r²SCAN+rVV10's structures, at 510 eV, with the search for lower electronic states. D3 has its published weights, under which its coefficients can jump along a path, so the barriers are HSE06's without it. Only each route's highest saddle was repeated.", "search": "The learned potential PET-MAD-S v1.6.0 and then PET-OMat-S v1.0.0, corrected to this case's 142 r²SCAN+rVV10 points, proposed the structures. From 31 unlike places it found 9 sites and traced 19 paths between sites. Exchange with the surface's atoms isn't covered. Every energy here is DFT's, but which sites a saddle joins, and the stability of each point in other directions, rest on that corrected potential. One more round let routes stop at minima beneath the surface that lie above the lowest site, and gave no clearly lower route on the corrected potential.", "left_out": "The energies have no zero-point or thermal part, and no spin–orbit coupling. The cell is neutral, and the surface has no defects but those named."}, "known_errors": ["Against 87 measured barriers on flat faces, mostly of metals, r²SCAN+rVV10's median error is 26% (0.08 eV), more often too high than too low, which misses our mark of 20%. Between cases that share an adatom or a substrate and differ by over 0.1 eV, it has the right order in 169 of 186 pairs, with a mean error of 47% of the mean difference. The measurements have errors too, and those of different laboratories sometimes differ severalfold. Only 9 of them aren't on metals (Ge(001), Si(001), TiO2(110), graphene), and there the median error is 31% (0.09 eV), or 26% in PBEsol.", "Against 26 measured adsorption energies of metal atoms, nearly all on metals, r²SCAN+rVV10's median error is 26% (0.53 eV; always guessing the measured median gives 15%), and it binds too strongly in 21. That misses our mark of 10%.", "A harder search from other starts, begun on another potential, was made for 19 random cases of this sort (4 slower ones, on the less symmetric faces above all, had not ended, and may do worse). It changed 1 of 18 barriers by over 0.03 eV (+0.12 eV), and 3 more had a value in only one of the searches. Rearranged structures are only met by chance, and it met one over 0.1 eV below the usual search's lowest in 4 of those cases. In one its lowest site was 0.1 eV (3%) lower.", "Thicker or wider slabs of this sort weren't tried with an adatom."], "meanings": "An adsorption energy is from the clean slab and the free atom, and is negative where the atom binds. A barrier for hopping is the highest saddle on the lowest route that was found from the adatom's lowest site to a copy of it, less that site's energy. A structure counts as rearranged, and not as a site, if an atom of the slab has left its place, or if the adatom lies over 2 Å below where it would touch the slab from above (by covalent radii).", "energies_eV": {"barrier for hopping, in the easiest direction": {"r²SCAN+rVV10": 0.399, "rev-vdW-DF2": 0.316, "PBEsol": 0.341, "HSE06": 0.288}, "barrier for hopping, in any other direction": {"r²SCAN+rVV10": 0.541, "rev-vdW-DF2": 0.405, "PBEsol": 0.423, "HSE06": 0.335}, "adsorption energy": {"r²SCAN+rVV10": -1.49, "rev-vdW-DF2": -1.14, "PBEsol": -1.246, "HSE06+D3(BJ)": -1.176}}, "agreement_between_methods": ["The barrier for hopping spans 0.111 eV among these 4 methods, or 33% of their mean size.", "The adsorption energy spans 0.350 eV among these 4 methods, or 28% of their mean size.", "They agree on the sign of each energy that more than one of them gives."], "rates_per_second": {"about": "At 25, 100, 250 and 400 °C, for crossing one copy of that saddle from the site that its barrier counts from, by transition-state theory with no tunnelling or recrossing. Every method takes r²SCAN+rVV10's prefactors, which treat the adatom alone, on a held slab, as a quantum harmonic oscillator. The prefactors haven't been checked against measurements, and an error of 0.1 eV in a barrier changes a rate 49-fold at 25 °C and 5.6-fold at 400 °C.", "hopping, in the easiest direction": {"prefactor": "2.0e12, 2.0e12, 2.0e12, 2.0e12 (from vibrations of 1.1, 2.2 and 2.9 THz at the site, and 1.5 and 2.4 THz across the saddle)", "r²SCAN+rVV10": "3.6e5, 8.2e6, 2.9e8, 2.1e9", "rev-vdW-DF2": "9.2e6, 1.1e8, 1.8e9, 8.6e9", "PBEsol": "3.5e6, 5.0e7, 1.0e9, 5.6e9", "HSE06": "2.7e7, 2.6e8, 3.4e9, 1.4e10", "fastest_over_slowest": "75, 32, 12, 6.8"}, "hopping, in any other direction": {"prefactor": "3.2e12, 3.2e12, 3.2e12, 3.2e12 (from vibrations of 1.1, 2.2 and 2.9 THz at the site, and 0.9 and 2.5 THz across the saddle)", "r²SCAN+rVV10": "2.3e3, 1.6e5, 1.9e7, 2.8e8", "rev-vdW-DF2": "4.5e5, 1.1e7, 4.0e8, 2.9e9", "PBEsol": "2.2e5, 6.1e6, 2.7e8, 2.1e9", "HSE06": "6.9e6, 9.5e7, 1.9e9, 9.8e9", "fastest_over_slowest": "3.0e3, 6.1e2, 96, 35"}}, "routes_in_r²SCAN+rVV10": {"barrier for hopping, in the easiest direction": "On the corrected potential the route has 6 moves, of 2.6, 2.2, 0.5, 1.7, 1.4 and 2.6 Å, and advances by (5.6, -3.7) Å.", "barrier for hopping, in any other direction": "On the corrected potential the route has 3 moves, of 2.6, 2.6 and 2.6 Å, and advances by (6.3, 3.7) Å."}, "sites_and_saddles_in_r²SCAN+rVV10": {"lowest site": {"nearest_neighbours_A": "1 O at 2.19, 1 Hf at 2.83", "height_over_the_clean_slab's_outermost_atom_A": 1.06, "most_displaced_atom_of_the_slab": "O, by 0.38 Å", "adatom's_Bader_charge_e": -0.12, "adatom's_Hirshfeld_moment_muB": 0.66, "cell's_moment_muB": 1.0, "highest_filled_and_lowest_empty_level_at_the_sampled_k_points_from_the_vacuum_eV": {"r²SCAN+rVV10": [-5.52, -4.08], "HSE06+D3(BJ)": [-5.59, -3.62]}, "atoms_around_the_adatom_A": "Au 0.00 0.00 0.00; O -1.10 -1.59 -1.03; Hf 0.52 1.37 -2.42; O -1.49 0.82 -2.36; O 2.50 0.98 -1.70; O 0.95 -0.61 -3.01; Hf -2.72 -0.80 -2.01; O 1.79 -2.61 -1.51; Hf -0.03 -2.53 -2.54; O -0.61 3.15 -2.10; Hf 2.99 -1.05 -2.22"}, "saddle of the hop in the easiest direction": {"energy_over_the_lowest_site_eV": 0.399, "nearest_neighbours_A": "1 O at 2.46, 1 O at 2.73, 1 Hf at 2.78", "height_over_the_clean_slab's_outermost_atom_A": 1.34, "most_displaced_atom_of_the_slab": "O, by 0.16 Å", "adatom's_Bader_charge_e": -0.06, "adatom's_Hirshfeld_moment_muB": 0.72, "cell's_moment_muB": 1.0, "highest_filled_and_lowest_empty_level_at_the_sampled_k_points_from_the_vacuum_eV": {"r²SCAN+rVV10": [-5.71, -4.54], "HSE06+D3(BJ)": [-5.77, -4.04]}, "adatom's_rough_share_of_the_motion_along_the_path": 0.85, "atoms_around_the_adatom_A": "Au 0.00 0.00 0.00; O -1.24 1.04 -1.85; O 1.46 1.87 -1.34; Hf -0.62 -1.18 -2.43; O 1.39 -0.56 -2.63; Hf -0.02 2.84 -2.27; O 0.62 -2.89 -2.28; O -1.82 -2.73 -1.79; Hf 2.59 1.11 -2.80"}, "saddle of the hop in another direction": {"energy_over_the_lowest_site_eV": 0.541, "nearest_neighbours_A": "2 O at 2.59, 1 Hf at 2.74", "height_over_the_clean_slab's_outermost_atom_A": 1.66, "most_displaced_atom_of_the_slab": "O, by 0.08 Å", "adatom's_Bader_charge_e": -0.07, "adatom's_Hirshfeld_moment_muB": 0.72, "cell's_moment_muB": 1.0, "highest_filled_and_lowest_empty_level_at_the_sampled_k_points_from_the_vacuum_eV": {"r²SCAN+rVV10": [-5.71, -4.61], "HSE06+D3(BJ)": [-5.75, -4.11]}, "adatom's_rough_share_of_the_motion_along_the_path": 0.88, "atoms_around_the_adatom_A": "Au 0.00 0.00 0.00; O -0.75 -1.09 -2.23; O 2.00 0.00 -1.65; Hf 0.45 0.93 -2.54; O -0.69 2.80 -2.13; O 1.74 2.55 -2.62; Hf -2.62 -0.62 -3.10; O -1.39 0.95 -3.78; O 1.86 -2.51 -2.78; Hf -0.16 -3.09 -2.83"}, "other site 1": {"energy_over_the_lowest_site_eV": 0.138, "nearest_neighbours_A": "1 O at 2.22, 1 Hf at 2.89, 1 Hf at 3.01", "height_over_the_clean_slab's_outermost_atom_A": 1.18, "most_displaced_atom_of_the_slab": "O, by 0.14 Å", "adatom's_Bader_charge_e": -0.14, "adatom's_Hirshfeld_moment_muB": 0.67, "cell's_moment_muB": 1.0, "highest_filled_and_lowest_empty_level_at_the_sampled_k_points_from_the_vacuum_eV": {"r²SCAN+rVV10": [-5.99, -4.54]}, "atoms_around_the_adatom_A": "Au 0.00 0.00 0.00; O 0.83 -1.08 -1.75; Hf -1.14 -0.56 -2.59; Hf 1.97 0.96 -2.06; O 0.82 2.84 -1.64; O 0.12 0.97 -3.30; O -2.29 1.23 -2.45; O 3.48 0.04 -1.17; O -3.04 -1.09 -2.12; Hf -1.04 2.88 -2.61; O -0.69 -2.57 -3.11; Hf 1.37 -3.10 -2.35"}, "other site 2": {"energy_over_the_lowest_site_eV": 0.263, "nearest_neighbours_A": "1 O at 2.28, 1 Hf at 2.94, 1 Hf at 3.05, 1 O at 3.10, 1 O at 3.17, 1 O at 3.18, 1 Hf at 3.20", "height_over_the_clean_slab's_outermost_atom_A": 1.02, "most_displaced_atom_of_the_slab": "O, by 0.24 Å", "adatom's_Bader_charge_e": -0.12, "adatom's_Hirshfeld_moment_muB": 0.65, "cell's_moment_muB": 1.0, "highest_filled_and_lowest_empty_level_at_the_sampled_k_points_from_the_vacuum_eV": {"r²SCAN+rVV10": [-5.99, -4.78]}, "atoms_around_the_adatom_A": "Au 0.00 0.00 0.00; O 1.00 1.50 -1.40; Hf 2.20 -0.50 -1.89; Hf -0.86 1.53 -2.50; O 1.05 -2.40 -1.65; O -2.08 -0.11 -2.39; O -1.94 2.30 -1.03; Hf -0.87 -1.90 -2.42; O 0.35 -0.34 -3.16; O 3.73 -1.35 -1.02; O 3.43 1.23 -1.95; O -2.78 -2.42 -1.90"}}, "clean_surface": {"band_edges_on_a_Γ_centred_2x2_mesh_from_the_vacuum_eV": {"r²SCAN+rVV10": [-6.84, -2.36], "HSE06+D3(BJ)": [-7.53, -1.91]}, "the_same_at_the_k_points_of_the_adatom's_runs,_which_can_miss_the_edges": {"r²SCAN+rVV10": [-6.84, -2.36], "HSE06+D3(BJ)": [-7.53, -1.91]}}, "free_atom": {"moment_muB": {"r²SCAN+rVV10": 1.0, "rev-vdW-DF2": 1.0, "PBEsol": 1.0, "HSE06+D3(BJ)": 1.0}}, "run_times": ["r²SCAN+rVV10 relaxation of a clean slab (108 atoms): 314 s on 16 vCPUs (AMD EPYC).", "search for sites and paths on the learned potential PET-MAD-S v1.6.0 (109 atoms): 1,562 s on 16 vCPUs (AMD EPYC).", "r²SCAN+rVV10 single points that steer the search in the DFT code, 32 runs (109 atoms): 141 to 1,105 s each on 16 vCPUs (AMD EPYC, AMD EPYC 9755, Intel Xeon, Intel Xeon 6975P-C, Intel Xeon Platinum 8488C).", "search for sites and paths on the learned potential PET-OMat-S v1.0.0, corrected to the DFT points so far, 8 runs (109 atoms): 1,788 to 4,985 s each on 16 vCPUs (AMD EPYC).", "r²SCAN+rVV10 points that settle a minimum, and its search for lower states, in the DFT code, 3 runs (109 atoms): 746 to 2,177 s each on 16 vCPUs (AMD EPYC, Intel Xeon).", "r²SCAN+rVV10 points that settle a saddle, and its search for lower states, in the DFT code, 10 runs (109 atoms): 672 to 7,014 s each on 16 vCPUs (AMD EPYC, AMD EPYC 9755, Intel Xeon, Intel Xeon 6975P-C, Intel Xeon Platinum 8488C).", "r²SCAN+rVV10 single point of a clean slab, with the search for lower states, in the DFT code (108 atoms): 227 s on 16 vCPUs (AMD EPYC).", "r²SCAN+rVV10 states of a free atom in the DFT code (1 atoms): 41 s on 8 vCPUs (AMD EPYC).", "r²SCAN+rVV10 single point of a clean slab, for its band edges, in the DFT code (108 atoms): 9 s on one H200.", "r²SCAN+rVV10 single points for the adatom's vibrations in the DFT code, 3 runs (109 atoms): 831 to 1,027 s each on 16 vCPUs (Intel Xeon 6975P-C).", "rev-vdW-DF2 relaxation of a clean slab, 2 runs (108 atoms): 100 to 185 s each on 16 vCPUs (AMD EPYC, Intel Xeon 6975P-C).", "rev-vdW-DF2 single point of a clean slab, with the search for lower states, in the DFT code (108 atoms): 292 s on 16 vCPUs (Intel Xeon).", "rev-vdW-DF2 states of a free atom in the DFT code (1 atoms): 26 s on 8 vCPUs (AMD EPYC).", "rev-vdW-DF2 points that settle a minimum, and its search for lower states, in the DFT code, 3 runs (109 atoms): 497 to 2,204 s each on 16 vCPUs (AMD EPYC, Intel Xeon).", "rev-vdW-DF2 points that settle a saddle, and its search for lower states, in the DFT code, 5 runs (109 atoms): 901 to 1,991 s each on 16 vCPUs (AMD EPYC, Intel Xeon).", "PBEsol relaxation of a clean slab, 2 runs (108 atoms): 100 to 491 s each on 16 vCPUs (Intel Xeon, Intel Xeon 6975P-C).", "PBEsol single point of a clean slab, with the search for lower states, in the DFT code (108 atoms): 836 s on 16 vCPUs (Intel Xeon).", "PBEsol states of a free atom in the DFT code (1 atoms): 11 s on 8 vCPUs (AMD EPYC).", "PBEsol points that settle a minimum, and its search for lower states, in the DFT code, 3 runs (109 atoms): 339 to 1,157 s each on 16 vCPUs (AMD EPYC, Intel Xeon).", "PBEsol points that settle a saddle, and its search for lower states, in the DFT code, 5 runs (109 atoms): 546 to 933 s each on 16 vCPUs (AMD EPYC, Intel Xeon).", "HSE06+D3(BJ) single point of a clean slab, with the search for lower states, in the DFT code (108 atoms): 1,748 s on 32 vCPUs (AMD EPYC).", "HSE06+D3(BJ) states of a free atom in the DFT code (1 atoms): 36 s on 8 vCPUs (AMD EPYC).", "HSE06+D3(BJ) single point of a clean slab, for its band edges, in the DFT code (108 atoms): 179 s on 32 vCPUs (AMD EPYC).", "HSE06+D3(BJ) single points, with the search for lower states, in the DFT code (109 atoms): 206 s on one H100."]}